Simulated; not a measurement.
{"material": "amorphous Ge₂₇Se₅₀S₂₃", "family": "selector and phase-change alloys", "design": {"base": "Se", "second": "S", "second_percent": 23, "third": "Ge", "third_percent": 27, "fourth": null, "fourth_percent": 0}, "nominal_atomic_percent": {"Ge": 27.0, "S": 23.0, "Se": 50.0}, "method": "One cell of this glass, which learned potentials quenched from the melt and DFT then relaxed. One cell's values scatter about the glass's. The melts were cooled under a load, which was chosen to bring six trial glasses near their measured densities. So fast a quench leaves more disorder than a real glass has, and the composition may really crystallise or unmix. VASP then calculated the cells in r²SCAN+rVV10 at one k-point, without spin. A cell counts as relaxed if no force is over 0.15 eV/Å. A learned potential proposes how the ions follow a strain or a field, and directions in which it slides are pinned. That can leave one cell's modulus a fifth too high. The moduli are Voigt's averages, an upper bound. Neighbours are counted within 0.4 Å of the sum of their covalent radii but not across four-membered rings, and their means are over the atoms. The mean bond length averages each kind of bond's median. The formation energy is from the elements' crystals and molecules, whose runs had their own cutoff and k-meshes, with no correction. The electrons' responses are plain r²SCAN's. The spectrum is of independent electrons on a finer mesh, with the empty bands raised by HSE06's shift. Tauc's line is fitted where α is 100,000 to 400,000 per cm. The index is at 1550 nm, from that spectrum alone. The index leaves out the defects' absorption, below the Tauc gap or under 0.25 eV in r²SCAN. A nearly gapless cell's index can be a fifth from the others'.", "check_against_measurements": {"summary": "Against measurements on chalcogenide films and glasses, this method's mean error, and its root-mean-square error in a change, were: density 3% low and 4% (32 cases, and 1 with no value); Young's modulus 14% low and 20% (32 cases); index 7% high and 11% (18 cases); dielectric constant κ 4% high and 24% (8 cases, and 2 with no value); Tauc gap 22% low and 29% (27 cases). Over amorphous materials of all sorts, they were 1% high and 2% for 50 bond lengths, and 1% high and 13% for 53 coordination numbers. Between like materials the Tauc gap did no better than predicting no change. There were too few cases to judge dielectric constant κ. No formation energy or thermal conductivity was compared.", "properties": {"density": {"bar": "met", "least_change_taken_as_resolved": "10%"}, "Young's modulus": {"bar": "missed, with an error in a change of 20%, against a bar of 13% and 44% for predicting no change", "least_change_taken_as_resolved": "22%"}, "refractive index": {"bar": "missed, with an error in a change of 11%, against a bar of 3.5% and 22% for predicting no change", "least_change_taken_as_resolved": "13%"}, "mean bond length": {"bar": "missed, with an error in a change of 2.7% among films, against a bar of 2% and 22% for predicting no change", "least_change_taken_as_resolved": "4%"}, "mean coordination number": {"bar": "missed, with an error in a change of 13% (15% among films), against a bar of 10% and 69% for predicting no change", "least_change_taken_as_resolved": "17%"}}, "failed": {"Tauc gap, between like materials": "an error in a change of 29%, against a bar of 9% and 24% for predicting no change"}}, "atoms_in_the_cell": {"Ge": 27, "S": 23, "Se": 50}, "density_g_per_cm3": 3.594, "youngs_modulus_gpa": 11.585, "mean_coordination": 2.54, "mean_bond_length_angstrom": 2.324, "formation_energy_ev_per_atom": -0.188, "bulk_modulus_gpa": 9.073, "shear_modulus_gpa": 4.5, "failures": [], "structure_from_the_learned_potential": {"cubic_cell_side_angstrom": 14.535, "positions_angstrom": {"Ge": [[8.637, 5.809, 3.446], [9.749, 14.084, 2.205], [0.757, 0.801, 0.889], [3.176, 14.335, 8.126], [14.069, 5.664, 2.975], [5.165, 9.246, 1.634], [0.029, 13.865, 7.034], [2.469, 3.711, 2.24], [0.545, 9.476, 13.464], [14.195, 6.791, 6.199], [9.326, 1.422, 14.531], [10.721, 11.18, 3.757], [4.568, 2.185, 9.218], [7.793, 10.981, 10.289], [11.17, 13.116, 6.487], [1.718, 6.897, 11.057], [2.341, 9.911, 2.053], [12.737, 1.376, 13.139], [5.563, 4.287, 4.233], [11.247, 8.155, 2.565], [4.257, 10.255, 5.111], [8.21, 4.755, 6.623], [12.668, 0.494, 8.811], [2.374, 8.158, 7.774], [0.453, 13.177, 13.434], [6.891, 3.854, 1.106], [5.587, 11.784, 8.355]], "S": [[3.12, 8.194, 9.876], [14.443, 13.742, 9.275], [2.067, 13.897, 6.228], [5.173, 5.119, 0.421], [0.855, 9.746, 7.328], [6.327, 2.69, 2.919], [9.864, 11.43, 5.837], [10.387, 9.347, 0.885], [10.956, 13.576, 8.681], [9.73, 7.617, 4.092], [5.015, 0.844, 7.437], [13.949, 2.419, 11.541], [9.328, 4.167, 4.774], [0.347, 7.37, 4.145], [12.998, 9.038, 12.704], [12.338, 9.619, 3.838], [2.333, 4.754, 11.263], [0.914, 5.054, 1.361], [10.409, 0.516, 5.497], [13.34, 1.179, 6.776], [13.404, 1.97, 0.632], [4.188, 8.439, 6.461], [9.299, 13.731, 0.04]], "Se": [[13.606, 3.866, 4.449], [12.768, 13.585, 12.655], [2.295, 1.545, 9.47], [2.178, 10.938, 4.195], [9.021, 10.547, 2.169], [5.355, 12.173, 6.046], [7.687, 2.205, 11.022], [3.379, 7.788, 2.18], [13.318, 12.186, 5.991], [7.903, 7.098, 6.944], [5.09, 4.514, 9.133], [3.772, 3.422, 0.262], [1.747, 1.557, 2.878], [12.466, 5.201, 6.02], [4.518, 4.843, 11.391], [6.151, 9.918, 3.695], [1.423, 11.363, 12.299], [13.975, 6.627, 10.379], [12.291, 6.329, 1.527], [10.037, 7.489, 7.845], [8.265, 0.214, 5.406], [2.052, 7.683, 13.265], [1.506, 5.98, 7.451], [6.811, 11.368, 12.432], [7.82, 13.459, 3.436], [13.052, 6.848, 12.511], [3.921, 11.039, 0.7], [3.215, 4.557, 4.322], [7.535, 12.978, 9.034], [3.569, 12.395, 9.449], [13.443, 8.688, 7.398], [7.092, 2.098, 14.09], [8.883, 5.154, 1.185], [6.162, 3.591, 6.423], [6.296, 9.619, 9.034], [1.838, 0.604, 13.302], [11.777, 13.051, 2.816], [9.781, 7.914, 10.136], [0.124, 9.76, 1.24], [5.952, 9.191, 12.681], [6.838, 8.4, 0.142], [10.595, 2.322, 12.768], [12.401, 2.556, 9.987], [6.387, 6.45, 3.833], [5.632, 1.117, 11.037], [9.478, 4.002, 8.484], [10.068, 1.889, 2.176], [8.666, 1.833, 8.878], [10.058, 10.23, 10.315], [0.394, 13.038, 1.27]]}}, "structure_relaxed_by_dft": {"cubic_cell_side_angstrom": 14.535, "positions_angstrom": {"Ge": [[8.677, 5.879, 3.504], [9.741, 14.176, 2.155], [0.789, 0.778, 0.894], [3.219, 14.314, 8.107], [14.063, 5.718, 3.007], [5.154, 9.239, 1.626], [0.085, 13.909, 6.96], [2.496, 3.753, 2.266], [0.513, 9.432, 13.419], [14.179, 6.87, 6.233], [9.37, 1.598, 14.522], [10.757, 11.255, 3.7], [4.657, 2.148, 9.239], [7.558, 10.846, 10.389], [11.249, 13.14, 6.436], [1.733, 6.818, 11.048], [2.306, 9.896, 2.032], [12.78, 1.372, 13.149], [5.596, 4.307, 4.244], [11.234, 8.202, 2.574], [4.224, 10.288, 5.083], [8.228, 4.704, 6.628], [12.704, 0.478, 8.787], [2.375, 8.199, 7.817], [0.429, 13.138, 13.423], [6.929, 4.03, 1.092], [5.558, 11.729, 8.312]], "S": [[3.119, 8.193, 9.934], [14.51, 13.749, 9.211], [2.13, 13.957, 6.168], [5.155, 5.255, 0.422], [0.867, 9.806, 7.359], [6.38, 2.78, 2.863], [9.911, 11.468, 5.789], [10.362, 9.363, 0.875], [11.032, 13.5, 8.65], [9.755, 7.705, 4.158], [5.13, 0.754, 7.491], [14.048, 2.292, 11.509], [9.376, 4.186, 4.768], [0.348, 7.435, 4.173], [12.973, 8.993, 12.63], [12.379, 9.696, 3.784], [2.47, 4.707, 11.287], [0.918, 5.078, 1.393], [10.462, 0.552, 5.491], [13.34, 1.203, 6.733], [13.425, 1.947, 0.668], [4.183, 8.499, 6.477], [9.282, 13.901, 14.509]], "Se": [[13.593, 3.936, 4.498], [12.727, 13.566, 12.682], [2.363, 1.538, 9.441], [2.124, 10.94, 4.169], [9.031, 10.624, 2.143], [5.352, 12.199, 6.011], [7.812, 1.997, 10.95], [3.367, 7.782, 2.199], [13.402, 12.229, 5.875], [7.911, 7.051, 6.938], [5.204, 4.473, 9.094], [3.807, 3.519, 0.283], [1.828, 1.561, 2.853], [12.439, 5.286, 6.048], [4.658, 4.859, 11.374], [6.131, 9.961, 3.679], [1.378, 11.328, 12.247], [14.009, 6.509, 10.345], [12.29, 6.371, 1.545], [9.924, 7.362, 8.119], [8.33, 0.182, 5.413], [1.985, 7.604, 13.273], [1.498, 6.029, 7.471], [6.218, 11.254, 12.326], [7.869, 13.452, 3.408], [13.027, 6.805, 12.458], [3.892, 11.022, 0.676], [3.241, 4.551, 4.369], [7.476, 12.88, 9.137], [3.487, 12.294, 9.349], [13.439, 8.792, 7.406], [7.189, 2.37, 13.98], [8.943, 5.295, 1.223], [6.198, 3.505, 6.398], [6.258, 9.525, 8.898], [1.809, 0.578, 13.272], [11.78, 13.149, 2.74], [9.269, 7.618, 10.363], [0.09, 9.735, 1.2], [5.739, 8.988, 12.689], [6.847, 8.452, 0.143], [10.716, 2.496, 12.814], [12.482, 2.528, 9.992], [6.411, 6.492, 3.904], [5.643, 1.106, 11.104], [9.504, 3.887, 8.464], [10.04, 1.985, 2.208], [8.75, 1.683, 8.777], [9.689, 9.856, 10.848], [0.457, 12.999, 1.27]]}}, "run_times": ["melt and quench on a learned NEP in LAMMPS, and an anneal on PET-MAD-S 1.6, 6 runs (100 atoms): 757 to 794 s each on 4 vCPUs (Intel Xeon).", "r²SCAN+rVV10 relaxation in VASP, 6 runs (100 atoms): 533 to 3,164 s each on 16 vCPUs (AMD EPYC, Intel Xeon).", "r²SCAN response to a field in VASP, 4 runs (100 atoms): 1,099 to 3,810 s each on 16 vCPUs (AMD EPYC, Intel Xeon).", "r²SCAN+rVV10 force constants in VASP, 4 runs (100 atoms): 604 to 1,057 s each on 16 vCPUs (AMD EPYC, Intel Xeon).", "r²SCAN+rVV10 elastic constants in VASP, 6 runs (100 atoms): 1,010 to 2,353 s each on 16 vCPUs (AMD EPYC, Intel Xeon).", "HSE06 levels in VASP, 4 runs (100 atoms): 175 to 291 s each on 16 vCPUs (AMD EPYC, Intel Xeon).", "r²SCAN optical spectrum in VASP, 4 runs (100 atoms): 605 to 1,133 s each on 16 vCPUs (AMD EPYC, Intel Xeon)."]}